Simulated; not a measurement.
{"formula": "Y2B5", "space_group": "P2_1/c", "property": "vacancy", "of": {"defect": "B vacancy", "site": ["B", "4e", 0.3141, 0.5018, 0.9592], "charge": 0}, "method": {"name": "r²SCAN supercell, relaxed in a fixed cell", "program": "dft", "known_error": "In 25 pure metals the vacancy's energy was 0.3 eV from the measured one on average and up to 1.1 eV off; no alloy or metallic compound was checked, and of magnetic compounds only two oxides, whose O vacancies were 0.3 and 0.9 eV too high."}, "notes": ["It is in a supercell of 84 atoms that repeats every 10.0 Å.", "Its cell was run without spin, so no moment was looked for.", "In the compound the chemical potential of B is at most its element's, and wherever it is lower, the vacancy costs less by as much.", "An element's sites are numbered in the order in which the structure lists them."], "values": {"formation_energy_with_its_atom_put_in_its_element_eV": 2.76, "the_same_with_no_atom_moved_eV": 3.07, "element_as": "α-rhombohedral B (space group R-3m)", "change_of_net_moment_muB": null}, "structure": {"cell": {"a": 7.09, "b": 7.105, "c": 7.13, "beta": 103.27}, "sites": [["Y", "4e", 0.2312, 0.1922, 0.1255], ["Y", "4e", 0.2415, 0.6853, 0.2532], ["B", "4e", 0.0742, 0.5103, 0.9248], ["B", "4e", 0.3141, 0.5018, 0.9592], ["B", "4e", 0.4964, 0.1733, 0.4605], ["B", "4e", 0.4965, 0.5383, 0.8262], ["B", "4e", 0.5015, 0.0898, 0.9105]], "relaxed_in": "r²SCAN", "starting_structure": "a guess, made by putting other elements into another crystal's structure, and relaxing or resizing it with learned potentials"}, "ground_state": {"method": "r²SCAN", "program": "dft", "energy_above_hull_meV_per_atom": 0, "magnetic_order": "none"}, "notes_on_the_results": {"notes": ["Of the sites that DFT relaxed, the cheapest is B2.", "Relaxing moves the nearest atoms: 5 B by 0.01 to 0.24 Å outwards.", "A learned potential (PET-OMat) gave DFT its first guesses, and found no other low minimum by pushing the atoms around this vacancy. From the undistorted crystal, DFT reached the same energy. Also relaxed: B1, 0.03 eV higher (its largest move is B's 0.39 Å); B3, 0.25 eV higher (its largest move is B's 0.21 Å); B4, 0.41 eV higher (its largest move is B's 0.23 Å). Part of that comparison is only on the relaxation's coarser k-points. A further site was relaxed only with that potential, which puts B5 higher, though it can misrank them."]}, "run_times": {"this_property": ["The learned potential PET-OMat, relaxations of a supercell with a vacancy (83 atoms, 5 defect positions): 52 s on 16 vCPUs (AMD EPYC).", "r²SCAN relaxation in a fixed cell, 7 runs (3×3×3 k-mesh): from 48 s (84 atoms, 4 steps) to 84 s (83 atoms, 4 steps) on 16 vCPUs (AMD EPYC), summing to 7.9 min.", "r²SCAN single point, 8 runs: from 10 s (28 atoms, 81 k-points) to 3.1 min (83 atoms, 144 k-points) on 16 vCPUs (AMD EPYC), summing to 9.5 min.", "Together these used 4.9 vCPU-hours.", "Its runs, timed or not, include those on the perfect crystal, but not any shared ones behind its element's energy."]}}